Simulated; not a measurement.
{"material": "amorphous Ta₀.₆Hf₀.₄O₂.₃ on 4H-SiC", "family": "amorphous insulators on GaN and silicon carbide", "design": {"channel": "4H-SiC", "host": "Ta", "guest": "Hf", "share": 0.4, "nitrogen": 0}, "what": "one periodic stack of amorphous Ta₀.₆Hf₀.₄O₂.₃ and 4H-SiC(0001), with two interfaces", "formula": "Hf12Ta18C120H24O81Si120", "method": "Quenched from the melt with the learned potential PET-MAD, and partly relaxed in r²SCAN with the channel's inner planes held. The barriers use this stack's line-up, HSE06 edges for the channel, and dielectric-dependent PBE0 edges for the vibrating glass. The channel is two mirrored halves, whose backs are capped with hydrogen and face each other across a gap.", "check_against_measurements": {"summary": "Barriers for holes were compared with 18 photoemission values from three groups, mostly of simple oxides on GaN. A change of insulator within one group's values was 0.63 eV off, against 1.03 eV for predicting no change, but among the metal oxides alone it was hardly better than predicting no change. Barriers for electrons failed the same check (1.6 eV off, no better than no change), and oxynitrides, the interface's own dipole and the other properties are unchecked.", "properties": {"barrier for holes": {"bar": "missed, with an error in a change of 0.63 eV, where 0.5 was allowed and predicting no change gives 1.03", "least_change_taken_as_resolved": "0.65 eV"}}, "failed": {"barrier for electrons": "an error in a change of 1.63 eV, against a bar of 0.50 and 1.60 for predicting no change"}}, "known_limit": "Against 12 measured cases on GaN and SiC, ten of this method's conduction edges were within about 0.8 eV, as often high as low. MgO's was about 3 eV too low, and that of an oxide of Al and Ti 1.5 eV too high. So a change in the barrier for electrons between insulators was no better than predicting none.", "caveats": ["By our own rule, a cell is partly crystallised if its cations' strongest Bragg peak is over half a perfect crystal's. Glassy ones have 0.15 to 0.4 of it, and some lie between.", "The hybrid's gaps of these glasses can miss those of real films by about 2 eV either way. Silica's is 9.9 eV against a measured 8.9 (Afanas'ev and Stesmans, 2000), and MgO's barriers on GaN are 2.3 eV for holes and 0.1 for electrons, against a measured 1.2 and 2.8 (Supardan and colleagues, 2019)."], "quench_ps": 13.8, "partly_crystallised": false, "strongest_bragg_peak_of_the_cations": 0.3, "barriers_ev": {"electrons": 0.067, "holes": 2.425}, "r2scan_gap_at_one_k_point_ev": 1.955, "largest_force_left_ev_angstrom": 0.095, "structure_from_learned_potential": {"lattice_angstrom": [[9.228, 5.328, 0.0], [-9.228, 5.328, 0.0], [0.0, 0.0, 48.315]], "sites_fractional": [["Si", 0.9985, 0.5029, 0.5675], ["Si", 0.1626, 0.8339, 0.5671], ["Si", 0.9953, 0.0017, 0.5669], ["Si", 0.1647, 0.3321, 0.5675], ["Si", 0.3295, 0.667, 0.5677], ["Si", 0.3288, 0.1657, 0.5669], ["Si", 0.4916, 0.492, 0.5697], ["Si", 0.6571, 0.8316, 0.5697], ["Si", 0.4969, 0.0023, 0.5675], ["Si", 0.6638, 0.3334, 0.5652], ["Si", 0.8288, 0.6669, 0.568], ["Si", 0.8255, 0.1648, 0.5667], ["C", 0.1638, 0.6676, 0.5543], ["C", 0.3302, 0.9997, 0.5544], ["C", 0.1631, 0.1666, 0.5539], ["C", 0.3303, 0.4994, 0.555], ["C", 0.4955, 0.8346, 0.5544], ["C", 0.4962, 0.332, 0.5538], ["C", 0.6595, 0.6639, 0.5564], ["C", 0.8263, 0.998, 0.555], ["C", 0.6623, 0.1657, 0.5534], ["C", 0.8316, 0.5019, 0.5544], ["C", 0.9955, 0.8337, 0.554], ["C", 0.9964, 0.3326, 0.5548], ["Si", 0.1663, 0.6668, 0.5153], ["Si", 0.3329, 0.9998, 0.5153], ["Si", 0.166, 0.1667, 0.5151], ["Si", 0.3332, 0.5, 0.5157], ["Si", 0.4994, 0.8336, 0.5155], ["Si", 0.4992, 0.3335, 0.5151], ["Si", 0.6649, 0.666, 0.5163], ["Si", 0.8317, 0.9992, 0.5156], ["Si", 0.6658, 0.166, 0.5147], ["Si", 0.8334, 0.5009, 0.5152], ["Si", 0.9991, 0.8333, 0.5152], ["Si", 0.9996, 0.3332, 0.5154], ["C", 0.1667, 0.5, 0.5022], ["C", 0.3333, 0.8333, 0.5022], ["C", 0.1667, 1.0, 0.5022], ["C", 0.3333, 0.3333, 0.5022], ["C", 0.5, 0.6667, 0.5022], ["C", 0.5, 0.1667, 0.5022], ["C", 0.6667, 0.5, 0.5022], ["C", 0.8333, 0.8333, 0.5022], ["C", 0.6667, 1.0, 0.5022], ["C", 0.8333, 0.3333, 0.5022], ["C", 0.0, 0.6667, 0.5022], ["C", 0.0, 0.1667, 0.5022], ["Si", 0.1667, 0.5, 0.463], ["Si", 0.3333, 0.8333, 0.463], ["Si", 0.1667, 1.0, 0.463], ["Si", 0.3333, 0.3333, 0.463], ["Si", 0.5, 0.6667, 0.463], ["Si", 0.5, 0.1667, 0.463], ["Si", 0.6667, 0.5, 0.463], ["Si", 0.8333, 0.8333, 0.463], ["Si", 0.6667, 1.0, 0.463], ["Si", 0.8333, 0.3333, 0.463], ["Si", 0.0, 0.6667, 0.463], ["Si", 0.0, 0.1667, 0.463], ["C", 0.1667, 0.6667, 0.4499], ["C", 0.3333, 0.0, 0.4499], ["C", 0.1667, 0.1667, 0.4499], ["C", 0.3333, 0.5, 0.4499], ["C", 0.5, 0.8333, 0.4499], ["C", 0.5, 0.3333, 0.4499], ["C", 0.6667, 0.6667, 0.4499], ["C", 0.8333, 0.0, 0.4499], ["C", 0.6667, 0.1667, 0.4499], ["C", 0.8333, 0.5, 0.4499], ["C", 0.0, 0.8333, 0.4499], ["C", 0.0, 0.3333, 0.4499], ["Si", 0.1667, 0.6667, 0.4109], ["Si", 0.3333, 0.0, 0.4109], ["Si", 0.1667, 0.1667, 0.4109], ["Si", 0.3333, 0.5, 0.4109], ["Si", 0.5, 0.8333, 0.4109], ["Si", 0.5, 0.3333, 0.4109], ["Si", 0.6667, 0.6667, 0.4109], ["Si", 0.8333, 0.0, 0.4109], ["Si", 0.6667, 0.1667, 0.4109], ["Si", 0.8333, 0.5, 0.4109], ["Si", 0.0, 0.8333, 0.4109], ["Si", 0.0, 0.3333, 0.4109], ["C", 1.0, 0.5, 0.3979], ["C", 0.1667, 0.8333, 0.3979], ["C", 0.0, 0.0, 0.3979], ["C", 0.1667, 0.3333, 0.3979], ["C", 0.3333, 0.6667, 0.3979], ["C", 0.3333, 0.1667, 0.3979], ["C", 0.5, 0.5, 0.3979], ["C", 0.6667, 0.8333, 0.3979], ["C", 0.5, 1.0, 0.3979], ["C", 0.6667, 0.3333, 0.3979], ["C", 0.8333, 0.6667, 0.3979], ["C", 0.8333, 0.1667, 0.3979], ["Si", 1.0, 0.5, 0.3587], ["Si", 0.1667, 0.8333, 0.3587], ["Si", 0.0, 0.0, 0.3587], ["Si", 0.1667, 0.3333, 0.3587], ["Si", 0.3333, 0.6667, 0.3587], ["Si", 0.3333, 0.1667, 0.3587], ["Si", 0.5, 0.5, 0.3587], ["Si", 0.6667, 0.8333, 0.3587], ["Si", 0.5, 1.0, 0.3587], ["Si", 0.6667, 0.3333, 0.3587], ["Si", 0.8333, 0.6667, 0.3587], ["Si", 0.8333, 0.1667, 0.3587], ["C", 0.1667, 0.6667, 0.3457], ["C", 0.3333, 0.0, 0.3457], ["C", 0.1667, 0.1667, 0.3457], ["C", 0.3333, 0.5, 0.3457], ["C", 0.5, 0.8333, 0.3457], ["C", 0.5, 0.3333, 0.3457], ["C", 0.6667, 0.6667, 0.3457], ["C", 0.8333, 0.0, 0.3457], ["C", 0.6667, 0.1667, 0.3457], ["C", 0.8333, 0.5, 0.3457], ["C", 0.0, 0.8333, 0.3457], ["C", 0.0, 0.3333, 0.3457], ["H", 0.1667, 0.6667, 0.3235], ["H", 0.3333, 0.0, 0.3235], ["H", 0.1667, 0.1667, 0.3235], ["H", 0.3333, 0.5, 0.3235], ["H", 0.5, 0.8333, 0.3235], ["H", 0.5, 0.3333, 0.3235], ["H", 0.6667, 0.6667, 0.3235], ["H", 0.8333, 0.0, 0.3235], ["H", 0.6667, 0.1667, 0.3235], ["H", 0.8333, 0.5, 0.3235], ["H", 0.0, 0.8333, 0.3235], ["H", 0.0, 0.3333, 0.3235], ["Si", 0.9972, 0.5027, 0.9991], ["Si", 0.1663, 0.8372, 0.0006], ["Si", 0.9979, 0.0011, 0.0013], ["Si", 0.1614, 0.333, 0.0003], ["Si", 0.3313, 0.6708, 0.9994], ["Si", 0.3301, 0.1676, 0.9997], ["Si", 0.4965, 0.5001, 0.0001], ["Si", 0.6663, 0.8327, 0.0001], ["Si", 0.5026, 0.0037, 0.0008], ["Si", 0.6676, 0.3346, 0.999], ["Si", 0.8303, 0.6688, 0.0006], ["Si", 0.8331, 0.168, 0.0014], ["C", 0.1642, 0.6688, 0.0125], ["C", 0.3337, 0.003, 0.0131], ["C", 0.1649, 0.1681, 0.0134], ["C", 0.3293, 0.5013, 0.0124], ["C", 0.5003, 0.8346, 0.0128], ["C", 0.499, 0.3329, 0.0121], ["C", 0.6631, 0.6658, 0.0134], ["C", 0.8316, 0.0002, 0.0135], ["C", 0.6674, 0.1693, 0.0132], ["C", 0.8315, 0.5021, 0.0127], ["C", 0.9992, 0.8349, 0.0133], ["C", 0.9986, 0.3366, 0.0132], ["Si", 0.1661, 0.6669, 0.0518], ["Si", 0.3334, 0.0007, 0.0522], ["Si", 0.1666, 0.1671, 0.0523], ["Si", 0.3325, 0.5004, 0.0518], ["Si", 0.5001, 0.8333, 0.052], ["Si", 0.5, 0.3331, 0.0517], ["Si", 0.6658, 0.6663, 0.0522], ["Si", 0.8329, 0.9999, 0.0524], ["Si", 0.6668, 0.1673, 0.0522], ["Si", 0.8329, 0.5002, 0.0518], ["Si", 1.0, 0.8334, 0.0524], ["Si", 0.0, 0.3343, 0.0522], ["C", 0.1667, 0.5, 0.065], ["C", 0.3333, 0.8333, 0.065], ["C", 0.1667, 1.0, 0.065], ["C", 0.3333, 0.3333, 0.065], ["C", 0.5, 0.6667, 0.065], ["C", 0.5, 0.1667, 0.065], ["C", 0.6667, 0.5, 0.065], ["C", 0.8333, 0.8333, 0.065], ["C", 0.6667, 1.0, 0.065], ["C", 0.8333, 0.3333, 0.065], ["C", 0.0, 0.6667, 0.065], ["C", 0.0, 0.1667, 0.065], ["Si", 0.1667, 0.5, 0.1042], ["Si", 0.3333, 0.8333, 0.1042], ["Si", 0.1667, 1.0, 0.1042], ["Si", 0.3333, 0.3333, 0.1042], ["Si", 0.5, 0.6667, 0.1042], ["Si", 0.5, 0.1667, 0.1042], ["Si", 0.6667, 0.5, 0.1042], ["Si", 0.8333, 0.8333, 0.1042], ["Si", 0.6667, 1.0, 0.1042], ["Si", 0.8333, 0.3333, 0.1042], ["Si", 0.0, 0.6667, 0.1042], ["Si", 0.0, 0.1667, 0.1042], ["C", 0.1667, 0.6667, 0.1173], ["C", 0.3333, 0.0, 0.1173], ["C", 0.1667, 0.1667, 0.1173], ["C", 0.3333, 0.5, 0.1173], ["C", 0.5, 0.8333, 0.1173], ["C", 0.5, 0.3333, 0.1173], ["C", 0.6667, 0.6667, 0.1173], ["C", 0.8333, 0.0, 0.1173], ["C", 0.6667, 0.1667, 0.1173], ["C", 0.8333, 0.5, 0.1173], ["C", 0.0, 0.8333, 0.1173], ["C", 0.0, 0.3333, 0.1173], ["Si", 0.1667, 0.6667, 0.1564], ["Si", 0.3333, 0.0, 0.1564], ["Si", 0.1667, 0.1667, 0.1564], ["Si", 0.3333, 0.5, 0.1564], ["Si", 0.5, 0.8333, 0.1564], ["Si", 0.5, 0.3333, 0.1564], ["Si", 0.6667, 0.6667, 0.1564], ["Si", 0.8333, 0.0, 0.1564], ["Si", 0.6667, 0.1667, 0.1564], ["Si", 0.8333, 0.5, 0.1564], ["Si", 0.0, 0.8333, 0.1564], ["Si", 0.0, 0.3333, 0.1564], ["C", 1.0, 0.5, 0.1693], ["C", 0.1667, 0.8333, 0.1693], ["C", 0.0, 0.0, 0.1693], ["C", 0.1667, 0.3333, 0.1693], ["C", 0.3333, 0.6667, 0.1693], ["C", 0.3333, 0.1667, 0.1693], ["C", 0.5, 0.5, 0.1693], ["C", 0.6667, 0.8333, 0.1693], ["C", 0.5, 1.0, 0.1693], ["C", 0.6667, 0.3333, 0.1693], ["C", 0.8333, 0.6667, 0.1693], ["C", 0.8333, 0.1667, 0.1693], ["Si", 1.0, 0.5, 0.2085], ["Si", 0.1667, 0.8333, 0.2085], ["Si", 0.0, 0.0, 0.2085], ["Si", 0.1667, 0.3333, 0.2085], ["Si", 0.3333, 0.6667, 0.2085], ["Si", 0.3333, 0.1667, 0.2085], ["Si", 0.5, 0.5, 0.2085], ["Si", 0.6667, 0.8333, 0.2085], ["Si", 0.5, 1.0, 0.2085], ["Si", 0.6667, 0.3333, 0.2085], ["Si", 0.8333, 0.6667, 0.2085], ["Si", 0.8333, 0.1667, 0.2085], ["C", 0.1667, 0.6667, 0.2215], ["C", 0.3333, 0.0, 0.2215], ["C", 0.1667, 0.1667, 0.2215], ["C", 0.3333, 0.5, 0.2215], ["C", 0.5, 0.8333, 0.2215], ["C", 0.5, 0.3333, 0.2215], ["C", 0.6667, 0.6667, 0.2215], ["C", 0.8333, 0.0, 0.2215], ["C", 0.6667, 0.1667, 0.2215], ["C", 0.8333, 0.5, 0.2215], ["C", 0.0, 0.8333, 0.2215], ["C", 0.0, 0.3333, 0.2215], ["H", 0.1667, 0.6667, 0.2437], ["H", 0.3333, 0.0, 0.2437], ["H", 0.1667, 0.1667, 0.2437], ["H", 0.3333, 0.5, 0.2437], ["H", 0.5, 0.8333, 0.2437], ["H", 0.5, 0.3333, 0.2437], ["H", 0.6667, 0.6667, 0.2437], ["H", 0.8333, 0.0, 0.2437], ["H", 0.6667, 0.1667, 0.2437], ["H", 0.8333, 0.5, 0.2437], ["H", 0.0, 0.8333, 0.2437], ["H", 0.0, 0.3333, 0.2437], ["O", 0.9423, 0.3961, 0.7857], ["Ta", 0.7999, 0.7999, 0.9392], ["O", 0.9881, 0.8553, 0.923], ["O", 0.8604, 0.1379, 0.6922], ["O", 0.5384, 0.7211, 0.807], ["Ta", 0.4506, 0.103, 0.7097], ["O", 0.3727, 0.4479, 0.6554], ["O", 0.1788, 0.8587, 0.9662], ["Ta", 0.3969, 0.0063, 0.7826], ["O", 0.7748, 0.9845, 0.7656], ["O", 0.3812, 0.3705, 0.7691], ["O", 0.0405, 0.2835, 0.6566], ["Ta", 0.3604, 0.301, 0.6315], ["O", 0.2977, 0.0062, 0.6866], ["Hf", 0.7825, 0.3248, 0.7597], ["O", 0.4773, 0.3613, 0.9133], ["O", 0.0912, 0.1083, 0.824], ["Hf", 0.4737, 0.6682, 0.8993], ["Hf", 0.3665, 0.8611, 0.9424], ["O", 0.9519, 0.885, 0.7701], ["O", 0.8335, 0.8174, 0.8153], ["O", 0.2977, 0.7994, 0.6517], ["O", 0.3531, 0.9951, 0.7413], ["Hf", 0.3732, 0.5708, 0.6871], ["O", 0.3513, 0.7374, 0.7063], ["O", 0.5049, 0.2522, 0.6462], ["Ta", 0.2451, 0.2469, 0.7962], ["O", 0.8149, 0.5545, 0.9187], ["O", 0.5263, 0.2967, 0.7215], ["O", 0.9853, 0.9936, 0.7134], ["O", 0.8454, 0.1712, 0.9675], ["Ta", 0.6368, 0.2043, 0.6294], ["O", 0.5911, 0.154, 0.772], ["Ta", 0.9703, 0.1688, 0.939], ["O", 0.3096, 0.1641, 0.9654], ["O", 0.0417, 0.5768, 0.6743], ["Ta", 0.1616, 0.779, 0.6779], ["O", 0.6812, 0.8557, 0.7122], ["O", 0.9604, 0.649, 0.802], ["O", 0.1481, 0.1644, 0.9239], ["Ta", 0.1607, 0.9972, 0.9389], ["O", 0.6122, 0.0284, 0.6483], ["Hf", 0.9905, 0.3309, 0.6204], ["O", 0.6808, 0.829, 0.9663], ["Ta", 0.8215, 0.6824, 0.7873], ["O", 0.6106, 0.5017, 0.8598], ["O", 0.3137, 0.4996, 0.9159], ["O", 0.8126, 0.3159, 0.6477], ["Hf", 0.5502, 0.4665, 0.7442], ["O", 0.5054, 0.0066, 0.967], ["O", 0.9862, 0.4987, 0.9654], ["O", 0.4801, 0.49, 0.9667], ["O", 0.1934, 0.1514, 0.6501], ["O", 0.861, 0.3549, 0.7229], ["O", 0.4643, 0.8339, 0.9112], ["Hf", 0.4712, 0.8262, 0.627], ["O", 0.693, 0.3026, 0.8992], ["O", 0.5062, 0.0155, 0.6021], ["Ta", 0.5151, 0.559, 0.8319], ["O", 0.2925, 0.9737, 0.9191], ["O", 0.9926, 0.0006, 0.6008], ["O", 0.8388, 0.9472, 0.6582], ["O", 0.0047, 0.5011, 0.6014], ["O", 0.3233, 0.169, 0.6003], ["Ta", 0.2779, 0.7618, 0.7394], ["Ta", 0.5999, 0.9029, 0.7941], ["O", 0.8178, 0.1739, 0.6013], ["O", 0.4686, 0.4564, 0.6028], ["O", 0.4784, 0.6626, 0.8594], ["O", 0.948, 0.3027, 0.9195], ["O", 0.9953, 0.9991, 0.967], ["O", 0.531, 0.7673, 0.6637], ["O", 0.717, 0.6925, 0.7509], ["Hf", 0.0195, 0.0952, 0.6748], ["O", 0.6648, 0.3239, 0.5989], ["Hf", 0.9976, 0.8437, 0.6208], ["O", 0.1494, 0.3168, 0.9659], ["Hf", 0.9734, 0.3752, 0.6889], ["O", 0.2238, 0.8133, 0.7801], ["O", 0.3382, 0.3945, 0.8248], ["Ta", 0.9316, 0.0146, 0.8009], ["O", 0.0369, 0.8343, 0.661], ["O", 0.3173, 0.1172, 0.7962], ["O", 0.4741, 0.8636, 0.7627], ["O", 0.6406, 0.55, 0.8044], ["Hf", 0.3331, 0.3618, 0.9396], ["Ta", 0.1022, 0.5889, 0.792], ["O", 0.6573, 0.6803, 0.9132], ["O", 0.4799, 0.9594, 0.8132], ["Ta", 0.6873, 0.9608, 0.6791], ["O", 0.1269, 0.7613, 0.7192], ["O", 0.0741, 0.1807, 0.776], ["O", 0.7419, 0.4847, 0.7626], ["O", 0.1953, 0.5831, 0.7569], ["O", 0.1967, 0.5761, 0.8199], ["O", 0.1582, 0.3257, 0.6018], ["O", 0.5865, 0.0525, 0.7013], ["O", 0.1718, 0.4353, 0.7004], ["O", 0.4862, 0.5413, 0.7145], ["O", 0.6347, 0.8334, 0.6029], ["Ta", 0.8291, 0.8936, 0.7377], ["Ta", 0.6522, 0.4472, 0.8954], ["O", 0.827, 0.686, 0.9671], ["O", 0.681, 0.332, 0.9653], ["O", 0.332, 0.6763, 0.6012], ["O", 0.8399, 0.6768, 0.602], ["O", 0.1536, 0.8389, 0.6009], ["Hf", 0.8335, 0.3934, 0.9367], ["O", 0.3286, 0.6911, 0.966], ["O", 0.7764, 0.0352, 0.8151], ["O", 0.8387, 0.9898, 0.924]]}, "structure_after_r2scan": {"lattice_angstrom": [[9.228, 5.328, 0.0], [-9.228, 5.328, 0.0], [0.0, 0.0, 48.315]], "sites_fractional": [["Si", 0.003, 0.5019, 0.5673], ["Si", 0.1647, 0.8329, 0.5676], ["Si", 0.0007, 0.0006, 0.5667], ["Si", 0.1686, 0.3313, 0.5663], ["Si", 0.3342, 0.6663, 0.5675], ["Si", 0.3339, 0.1648, 0.5661], ["Si", 0.4973, 0.491, 0.5688], ["Si", 0.6642, 0.8302, 0.5682], ["Si", 0.5015, 0.9996, 0.5673], ["Si", 0.6676, 0.3318, 0.5654], ["Si", 0.8328, 0.6662, 0.5679], ["Si", 0.8319, 0.1658, 0.5661], ["C", 0.1679, 0.6676, 0.5546], ["C", 0.3338, 0.9975, 0.5547], ["C", 0.1675, 0.1653, 0.5536], ["C", 0.3349, 0.4993, 0.5548], ["C", 0.5003, 0.8332, 0.5542], ["C", 0.5009, 0.3309, 0.5534], ["C", 0.6639, 0.6625, 0.5558], ["C", 0.8319, 0.9985, 0.5549], ["C", 0.6663, 0.1646, 0.5535], ["C", 0.835, 0.5007, 0.5547], ["C", 0.9988, 0.8325, 0.5539], ["C", 0.0003, 0.3326, 0.5541], ["Si", 0.1669, 0.667, 0.5154], ["Si", 0.3334, 0.9991, 0.5153], ["Si", 0.1667, 0.1663, 0.5149], ["Si", 0.3341, 0.5001, 0.5155], ["Si", 0.5, 0.8334, 0.5153], ["Si", 0.5001, 0.3332, 0.5149], ["Si", 0.6657, 0.6656, 0.5159], ["Si", 0.8328, 0.9994, 0.5154], ["Si", 0.6662, 0.1657, 0.5147], ["Si", 0.8339, 0.5007, 0.5153], ["Si", 0.9996, 0.833, 0.5152], ["Si", 0.0, 0.3333, 0.515], ["C", 0.1667, 0.5, 0.5022], ["C", 0.3333, 0.8333, 0.5022], ["C", 0.1667, 1.0, 0.5022], ["C", 0.3333, 0.3333, 0.5022], ["C", 0.5, 0.6667, 0.5022], ["C", 0.5, 0.1667, 0.5022], ["C", 0.6667, 0.5, 0.5022], ["C", 0.8333, 0.8333, 0.5022], ["C", 0.6667, 1.0, 0.5022], ["C", 0.8333, 0.3333, 0.5022], ["C", 0.0, 0.6667, 0.5022], ["C", 0.0, 0.1667, 0.5022], ["Si", 0.1667, 0.5, 0.463], ["Si", 0.3333, 0.8333, 0.463], ["Si", 0.1667, 1.0, 0.463], ["Si", 0.3333, 0.3333, 0.463], ["Si", 0.5, 0.6667, 0.463], ["Si", 0.5, 0.1667, 0.463], ["Si", 0.6667, 0.5, 0.463], ["Si", 0.8333, 0.8333, 0.463], ["Si", 0.6667, 1.0, 0.463], ["Si", 0.8333, 0.3333, 0.463], ["Si", 0.0, 0.6667, 0.463], ["Si", 0.0, 0.1667, 0.463], ["C", 0.1667, 0.6667, 0.4499], ["C", 0.3333, 0.0, 0.4499], ["C", 0.1667, 0.1667, 0.4499], ["C", 0.3333, 0.5, 0.4499], ["C", 0.5, 0.8333, 0.4499], ["C", 0.5, 0.3333, 0.4499], ["C", 0.6667, 0.6667, 0.4499], ["C", 0.8333, 0.0, 0.4499], ["C", 0.6667, 0.1667, 0.4499], ["C", 0.8333, 0.5, 0.4499], ["C", 0.0, 0.8333, 0.4499], ["C", 0.0, 0.3333, 0.4499], ["Si", 0.1667, 0.6667, 0.4109], ["Si", 0.3333, 0.0, 0.4109], ["Si", 0.1667, 0.1667, 0.4109], ["Si", 0.3333, 0.5, 0.4109], ["Si", 0.5, 0.8333, 0.4109], ["Si", 0.5, 0.3333, 0.4109], ["Si", 0.6667, 0.6667, 0.4109], ["Si", 0.8333, 0.0, 0.4109], ["Si", 0.6667, 0.1667, 0.4109], ["Si", 0.8333, 0.5, 0.4109], ["Si", 0.0, 0.8333, 0.4109], ["Si", 0.0, 0.3333, 0.4109], ["C", 1.0, 0.5, 0.3979], ["C", 0.1667, 0.8333, 0.3979], ["C", 0.0, 0.0, 0.3979], ["C", 0.1667, 0.3333, 0.3979], ["C", 0.3333, 0.6667, 0.3979], ["C", 0.3333, 0.1667, 0.3979], ["C", 0.5, 0.5, 0.3979], ["C", 0.6667, 0.8333, 0.3979], ["C", 0.5, 1.0, 0.3979], ["C", 0.6667, 0.3333, 0.3979], ["C", 0.8333, 0.6667, 0.3979], ["C", 0.8333, 0.1667, 0.3979], ["Si", 1.0, 0.5, 0.3587], ["Si", 0.1667, 0.8333, 0.3587], ["Si", 0.0, 0.0, 0.3587], ["Si", 0.1667, 0.3333, 0.3587], ["Si", 0.3333, 0.6667, 0.3587], ["Si", 0.3333, 0.1667, 0.3587], ["Si", 0.5, 0.5, 0.3587], ["Si", 0.6667, 0.8333, 0.3587], ["Si", 0.5, 1.0, 0.3587], ["Si", 0.6667, 0.3333, 0.3587], ["Si", 0.8333, 0.6667, 0.3587], ["Si", 0.8333, 0.1667, 0.3587], ["C", 0.1667, 0.6667, 0.3457], ["C", 0.3333, 0.0, 0.3457], ["C", 0.1667, 0.1667, 0.3457], ["C", 0.3333, 0.5, 0.3457], ["C", 0.5, 0.8333, 0.3457], ["C", 0.5, 0.3333, 0.3457], ["C", 0.6667, 0.6667, 0.3457], ["C", 0.8333, 0.0, 0.3457], ["C", 0.6667, 0.1667, 0.3457], ["C", 0.8333, 0.5, 0.3457], ["C", 0.0, 0.8333, 0.3457], ["C", 0.0, 0.3333, 0.3457], ["H", 0.1667, 0.6667, 0.3235], ["H", 0.3333, 0.0, 0.3235], ["H", 0.1667, 0.1667, 0.3235], ["H", 0.3333, 0.5, 0.3235], ["H", 0.5, 0.8333, 0.3235], ["H", 0.5, 0.3333, 0.3235], ["H", 0.6667, 0.6667, 0.3235], ["H", 0.8333, 0.0, 0.3235], ["H", 0.6667, 0.1667, 0.3235], ["H", 0.8333, 0.5, 0.3235], ["H", 0.0, 0.8333, 0.3235], ["H", 0.0, 0.3333, 0.3235], ["Si", 0.9986, 0.5021, 0.9994], ["Si", 0.1674, 0.8359, 0.0007], ["Si", 0.9992, 0.0006, 0.0014], ["Si", 0.1638, 0.3326, 0.0001], ["Si", 0.3321, 0.6695, 0.9993], ["Si", 0.3313, 0.1665, 0.9998], ["Si", 0.4978, 0.4996, 0.0001], ["Si", 0.6668, 0.8328, 0.0003], ["Si", 0.503, 0.0022, 0.0004], ["Si", 0.6675, 0.3334, 0.9993], ["Si", 0.8313, 0.6681, 0.0005], ["Si", 0.8343, 0.1688, 0.0008], ["C", 0.1653, 0.6681, 0.0126], ["C", 0.3348, 0.002, 0.0129], ["C", 0.1661, 0.1674, 0.0133], ["C", 0.3308, 0.501, 0.0123], ["C", 0.5007, 0.8339, 0.0128], ["C", 0.4995, 0.3325, 0.0122], ["C", 0.6643, 0.6657, 0.0133], ["C", 0.8328, 0.001, 0.0132], ["C", 0.6679, 0.168, 0.0131], ["C", 0.8323, 0.5016, 0.0127], ["C", 0.0001, 0.8342, 0.0131], ["C", 0.0001, 0.3358, 0.013], ["Si", 0.1662, 0.6667, 0.0519], ["Si", 0.3337, 0.0006, 0.0521], ["Si", 0.1667, 0.1669, 0.0523], ["Si", 0.3326, 0.5003, 0.0517], ["Si", 0.5002, 0.8331, 0.0519], ["Si", 0.5, 0.3329, 0.0517], ["Si", 0.6659, 0.6661, 0.0522], ["Si", 0.833, 0.0002, 0.0523], ["Si", 0.6669, 0.1668, 0.0521], ["Si", 0.833, 0.5002, 0.0518], ["Si", 0.0001, 0.8332, 0.0523], ["Si", 0.0002, 0.334, 0.0521], ["C", 0.1667, 0.5, 0.065], ["C", 0.3333, 0.8333, 0.065], ["C", 0.1667, 1.0, 0.065], ["C", 0.3333, 0.3333, 0.065], ["C", 0.5, 0.6667, 0.065], ["C", 0.5, 0.1667, 0.065], ["C", 0.6667, 0.5, 0.065], ["C", 0.8333, 0.8333, 0.065], ["C", 0.6667, 1.0, 0.065], ["C", 0.8333, 0.3333, 0.065], ["C", 0.0, 0.6667, 0.065], ["C", 0.0, 0.1667, 0.065], ["Si", 0.1667, 0.5, 0.1042], ["Si", 0.3333, 0.8333, 0.1042], ["Si", 0.1667, 1.0, 0.1042], ["Si", 0.3333, 0.3333, 0.1042], ["Si", 0.5, 0.6667, 0.1042], ["Si", 0.5, 0.1667, 0.1042], ["Si", 0.6667, 0.5, 0.1042], ["Si", 0.8333, 0.8333, 0.1042], ["Si", 0.6667, 1.0, 0.1042], ["Si", 0.8333, 0.3333, 0.1042], ["Si", 0.0, 0.6667, 0.1042], ["Si", 0.0, 0.1667, 0.1042], ["C", 0.1667, 0.6667, 0.1173], ["C", 0.3333, 0.0, 0.1173], ["C", 0.1667, 0.1667, 0.1173], ["C", 0.3333, 0.5, 0.1173], ["C", 0.5, 0.8333, 0.1173], ["C", 0.5, 0.3333, 0.1173], ["C", 0.6667, 0.6667, 0.1173], ["C", 0.8333, 0.0, 0.1173], ["C", 0.6667, 0.1667, 0.1173], ["C", 0.8333, 0.5, 0.1173], ["C", 0.0, 0.8333, 0.1173], ["C", 0.0, 0.3333, 0.1173], ["Si", 0.1667, 0.6667, 0.1564], ["Si", 0.3333, 0.0, 0.1564], ["Si", 0.1667, 0.1667, 0.1564], ["Si", 0.3333, 0.5, 0.1564], ["Si", 0.5, 0.8333, 0.1564], ["Si", 0.5, 0.3333, 0.1564], ["Si", 0.6667, 0.6667, 0.1564], ["Si", 0.8333, 0.0, 0.1564], ["Si", 0.6667, 0.1667, 0.1564], ["Si", 0.8333, 0.5, 0.1564], ["Si", 0.0, 0.8333, 0.1564], ["Si", 0.0, 0.3333, 0.1564], ["C", 1.0, 0.5, 0.1693], ["C", 0.1667, 0.8333, 0.1693], ["C", 0.0, 0.0, 0.1693], ["C", 0.1667, 0.3333, 0.1693], ["C", 0.3333, 0.6667, 0.1693], ["C", 0.3333, 0.1667, 0.1693], ["C", 0.5, 0.5, 0.1693], ["C", 0.6667, 0.8333, 0.1693], ["C", 0.5, 1.0, 0.1693], ["C", 0.6667, 0.3333, 0.1693], ["C", 0.8333, 0.6667, 0.1693], ["C", 0.8333, 0.1667, 0.1693], ["Si", 1.0, 0.5, 0.2085], ["Si", 0.1667, 0.8333, 0.2085], ["Si", 0.0, 0.0, 0.2085], ["Si", 0.1667, 0.3333, 0.2085], ["Si", 0.3333, 0.6667, 0.2085], ["Si", 0.3333, 0.1667, 0.2085], ["Si", 0.5, 0.5, 0.2085], ["Si", 0.6667, 0.8333, 0.2085], ["Si", 0.5, 1.0, 0.2085], ["Si", 0.6667, 0.3333, 0.2085], ["Si", 0.8333, 0.6667, 0.2085], ["Si", 0.8333, 0.1667, 0.2085], ["C", 0.1667, 0.6667, 0.2215], ["C", 0.3333, 0.0, 0.2215], ["C", 0.1667, 0.1667, 0.2215], ["C", 0.3333, 0.5, 0.2215], ["C", 0.5, 0.8333, 0.2215], ["C", 0.5, 0.3333, 0.2215], ["C", 0.6667, 0.6667, 0.2215], ["C", 0.8333, 0.0, 0.2215], ["C", 0.6667, 0.1667, 0.2215], ["C", 0.8333, 0.5, 0.2215], ["C", 0.0, 0.8333, 0.2215], ["C", 0.0, 0.3333, 0.2215], ["H", 0.1667, 0.6667, 0.2437], ["H", 0.3333, 0.0, 0.2437], ["H", 0.1667, 0.1667, 0.2437], ["H", 0.3333, 0.5, 0.2437], ["H", 0.5, 0.8333, 0.2437], ["H", 0.5, 0.3333, 0.2437], ["H", 0.6667, 0.6667, 0.2437], ["H", 0.8333, 0.0, 0.2437], ["H", 0.6667, 0.1667, 0.2437], ["H", 0.8333, 0.5, 0.2437], ["H", 0.0, 0.8333, 0.2437], ["H", 0.0, 0.3333, 0.2437], ["O", 0.0092, 0.3902, 0.7873], ["Ta", 0.8037, 0.8049, 0.9402], ["O", 0.9899, 0.8517, 0.9233], ["O", 0.8983, 0.1314, 0.6892], ["O", 0.623, 0.7446, 0.8102], ["Ta", 0.4965, 0.0882, 0.7091], ["O", 0.4167, 0.4438, 0.6549], ["O", 0.1804, 0.8545, 0.9661], ["Ta", 0.4591, 0.9974, 0.784], ["O", 0.8372, 0.9789, 0.764], ["O", 0.4496, 0.3722, 0.7651], ["O", 0.0792, 0.2903, 0.6558], ["Ta", 0.4032, 0.298, 0.6306], ["O", 0.3338, 0.9962, 0.6881], ["Hf", 0.846, 0.3152, 0.762], ["O", 0.4862, 0.3566, 0.9126], ["O", 0.1694, 0.1077, 0.8205], ["Hf", 0.483, 0.6621, 0.8988], ["Hf", 0.3684, 0.8547, 0.9421], ["O", 0.0144, 0.8796, 0.7671], ["O", 0.9109, 0.8212, 0.8134], ["O", 0.3285, 0.7798, 0.6551], ["O", 0.4196, 0.9846, 0.7422], ["Hf", 0.4338, 0.5691, 0.6863], ["O", 0.4464, 0.7293, 0.713], ["O", 0.5331, 0.2375, 0.6466], ["Ta", 0.3166, 0.2518, 0.7928], ["O", 0.8191, 0.5311, 0.9185], ["O", 0.5896, 0.2829, 0.7207], ["O", 0.0425, 0.0014, 0.7116], ["O", 0.8486, 0.1793, 0.9664], ["Ta", 0.6667, 0.1959, 0.6279], ["O", 0.6666, 0.1319, 0.7742], ["Ta", 0.9811, 0.1698, 0.939], ["O", 0.3128, 0.161, 0.9653], ["O", 0.0588, 0.5685, 0.6754], ["Ta", 0.1876, 0.7716, 0.6778], ["O", 0.7427, 0.8497, 0.709], ["O", 0.0179, 0.6418, 0.7999], ["O", 0.1542, 0.1609, 0.9238], ["Ta", 0.164, 0.9917, 0.939], ["O", 0.6503, 0.0203, 0.6465], ["Hf", 0.0098, 0.3363, 0.6206], ["O", 0.681, 0.8309, 0.9665], ["Ta", 0.8818, 0.6787, 0.7849], ["O", 0.6503, 0.4826, 0.8581], ["O", 0.324, 0.4934, 0.9151], ["O", 0.8355, 0.3102, 0.6477], ["Hf", 0.6182, 0.4604, 0.7406], ["O", 0.5056, 0.0013, 0.9665], ["O", 0.9891, 0.497, 0.9657], ["O", 0.4833, 0.4885, 0.9666], ["O", 0.2325, 0.1551, 0.6493], ["O", 0.922, 0.3386, 0.7255], ["O", 0.4622, 0.8218, 0.9106], ["Hf", 0.4954, 0.8208, 0.6259], ["O", 0.6897, 0.2688, 0.9022], ["O", 0.5191, 0.0075, 0.6023], ["Ta", 0.5732, 0.5613, 0.8318], ["O", 0.2946, 0.9688, 0.9187], ["O", 0.0016, 0.9994, 0.6006], ["O", 0.886, 0.9418, 0.6549], ["O", 0.0127, 0.4989, 0.6012], ["O", 0.3386, 0.1674, 0.5997], ["Ta", 0.3498, 0.7535, 0.7409], ["Ta", 0.6753, 0.9211, 0.7956], ["O", 0.83, 0.1797, 0.601], ["O", 0.485, 0.4557, 0.6022], ["O", 0.5184, 0.6479, 0.8594], ["O", 0.9645, 0.304, 0.9189], ["O", 0.997, 0.9988, 0.9668], ["O", 0.5718, 0.7606, 0.6617], ["O", 0.7856, 0.6845, 0.7472], ["Hf", 0.0626, 0.0983, 0.673], ["O", 0.6708, 0.3186, 0.5992], ["Hf", 0.9943, 0.841, 0.6221], ["O", 0.1555, 0.3159, 0.9656], ["Hf", 0.0252, 0.3777, 0.6895], ["O", 0.2871, 0.8097, 0.7822], ["O", 0.3982, 0.4048, 0.82], ["Ta", 0.0057, 0.0133, 0.7984], ["O", 0.0691, 0.8333, 0.6611], ["O", 0.3991, 0.1298, 0.7934], ["O", 0.5362, 0.8551, 0.7656], ["O", 0.7026, 0.5605, 0.8034], ["Hf", 0.3428, 0.3574, 0.9394], ["Ta", 0.1646, 0.5845, 0.7938], ["O", 0.6641, 0.6811, 0.9146], ["O", 0.5442, 0.962, 0.8154], ["Ta", 0.7299, 0.9513, 0.6763], ["O", 0.2008, 0.7484, 0.7183], ["O", 0.1448, 0.1786, 0.7727], ["O", 0.7992, 0.4719, 0.7628], ["O", 0.2637, 0.5775, 0.76], ["O", 0.2536, 0.5788, 0.8233], ["O", 0.1628, 0.3242, 0.6001], ["O", 0.6228, 0.0291, 0.6991], ["O", 0.2271, 0.4487, 0.699], ["O", 0.552, 0.5243, 0.7098], ["O", 0.6513, 0.8289, 0.6018], ["Ta", 0.8873, 0.8905, 0.7353], ["Ta", 0.662, 0.4194, 0.8956], ["O", 0.8283, 0.685, 0.9668], ["O", 0.679, 0.3284, 0.9658], ["O", 0.3443, 0.6776, 0.6012], ["O", 0.8425, 0.6769, 0.602], ["O", 0.1509, 0.8372, 0.6015], ["Hf", 0.836, 0.373, 0.9389], ["O", 0.3301, 0.687, 0.9658], ["O", 0.8618, 0.0503, 0.8132], ["O", 0.8444, 0.9928, 0.9238]]}, "definitions": "The barrier for holes is the channel's valence edge less the insulator's, and that for electrons is the insulator's conduction edge less the channel's. By our own rule, the glass's valence edge passes over one filled level for every 20 anions, which in oxides usually puts it 0.2 to 0.7 eV under the highest, and with nitrogen can put it further. Its conduction edge passes over up to as many empty levels that are spread over fewer than ten atoms.", "run_times": ["r²SCAN and HSE06 on the channel's crystal (8 atoms): 8 s on 16 vCPUs (Intel Xeon).", "melt, quench and vibrations of the glass with PET-MAD, 6 runs (99 atoms): 2,014 to 2,420 s each on 4 vCPUs (AMD EPYC).", "r²SCAN relaxation of the glass in the DFT code, 6 runs (99 atoms): 110 to 450 s each on 16 vCPUs (AMD EPYC, Intel Xeon).", "levels of the glass in the DFT code, once with HSE06 and twice with dielectric-dependent PBE0, 6 runs (99 atoms): 310 to 580 s each on 16 vCPUs (AMD EPYC, Intel Xeon).", "melt and quench of the insulator on the channel with PET-MAD, 10 runs (279 atoms): 1,137 to 3,322 s each on 16 vCPUs (AMD EPYC, Intel Xeon).", "r²SCAN relaxation of the stack in the DFT code, 10 runs (375 atoms): 276 to 710 s each on 16 vCPUs (AMD EPYC, Intel Xeon)."]}